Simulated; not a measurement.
{"formula": "Zr4CoP", "space_group": "P4/mcc", "property": "shifts of the vibrations at Γ with pressure", "method": {"name": "harmonic modes at Γ, from force constants by displacements in r²SCAN, in cells with 2% less and more volume, with the shape and atoms relaxed, in the same magnetic order", "program": "The DFT code, with our own scripts for the modes and their slopes", "known_error": "In our only test on a metal, Sb, the slope was nearly twice the measured one, while in 14 insulators without moments, half of 62 measured slopes, all under 10 cm⁻¹ per GPa, were met within 0.4."}, "notes": ["A Grüneisen parameter is −d ln ν/d ln V, and a slope is that times the frequency over the bulk modulus, both at zero pressure and 0 K.", "In our tests, two codes' Grüneisen parameters differed by up to 0.15 for lines above 170 cm⁻¹, and mostly by up to 0.4 for those from 90 to 150, and none under 90 was compared. For a line near 90 cm⁻¹ that pressure softens fast, they were −5.9 and −4.4.", "In our tests on 20 non-magnetic metals in r²SCAN, 1.5 times the k-points along each axis changed the highest line's Grüneisen parameter by 3% or less in 18, and by 10 and 14% in the other two.", "The k-points can move a metal's low modes far: in our tests a denser mesh raised one by half in one metal, and made a large imaginary one real in another.", "The remaining notes are on the crystal's structure and ground state.", "r²SCAN puts the magnetic metals Cr, Fe and Co too low in energy beside many of their compounds, so one that has been made can seem unstable, most of all where that element is among its competing phases."], "caution": "Some of these results are doubtful; see the notes after them.", "structure": {"cell": {"a": 6.387, "c": 5.46}, "sites": [["Zr", "8m", 0.1592, 0.3307, 0], ["Co", "2a", 0, 0, 0.25], ["P", "2c", 0.5, 0.5, 0.25]], "relaxed_in": "r²SCAN", "starting_structure": "a calculated one from the Materials Project"}, "values": {"highest_mode_slope_cm-1_per_GPa": 4.3, "highest_mode_gruneisen_parameter": 1.84, "least_gruneisen_parameter_of_modes_from_50_cm-1": 0.2, "modes": [{"frequency_cm-1": 108, "symmetry": "Eg", "allowed_in": "Raman", "gruneisen_parameter": 1.5, "slope_cm-1_per_GPa": 1.3, "kinetic_energy_and_motion": "Zr 97%"}, {"frequency_cm-1": 111, "symmetry": "A2u", "allowed_in": "infrared", "gruneisen_parameter": 1.3, "slope_cm-1_per_GPa": 1.2, "kinetic_energy_and_motion": "Co 86%"}, {"frequency_cm-1": 113, "symmetry": "A2g", "allowed_in": "neither Raman nor infrared", "gruneisen_parameter": 0.3, "slope_cm-1_per_GPa": 0.3, "kinetic_energy_and_motion": "Zr 86%"}, {"frequency_cm-1": 115, "symmetry": "B2g", "allowed_in": "Raman", "gruneisen_parameter": 2.6, "slope_cm-1_per_GPa": 2.4, "kinetic_energy_and_motion": "Zr 100%"}, {"frequency_cm-1": 116, "symmetry": "Eu", "allowed_in": "infrared", "gruneisen_parameter": 1.1, "slope_cm-1_per_GPa": 0.9, "kinetic_energy_and_motion": "Co 51%, Zr 46%"}, {"frequency_cm-1": 139, "symmetry": "A2g", "allowed_in": "neither Raman nor infrared", "gruneisen_parameter": 0.2, "slope_cm-1_per_GPa": 0.2, "kinetic_energy_and_motion": "Zr 87%"}, {"frequency_cm-1": 140, "symmetry": "Eu", "allowed_in": "infrared", "gruneisen_parameter": 1.8, "slope_cm-1_per_GPa": 1.9, "kinetic_energy_and_motion": "Zr 98%"}, {"frequency_cm-1": 143, "symmetry": "B1g", "allowed_in": "Raman", "gruneisen_parameter": 1.9, "slope_cm-1_per_GPa": 2.1, "kinetic_energy_and_motion": "Zr 100%"}, {"frequency_cm-1": 148, "symmetry": "B1u", "allowed_in": "neither Raman nor infrared", "gruneisen_parameter": 2.3, "slope_cm-1_per_GPa": 2.7, "kinetic_energy_and_motion": "Zr 100%"}, {"frequency_cm-1": 155, "symmetry": "Eu", "allowed_in": "infrared", "gruneisen_parameter": 1.0, "slope_cm-1_per_GPa": 1.2, "kinetic_energy_and_motion": "Zr 93%"}, {"frequency_cm-1": 156, "symmetry": "Eg", "allowed_in": "Raman", "gruneisen_parameter": 0.8, "slope_cm-1_per_GPa": 1.0, "kinetic_energy_and_motion": "Zr 74%, Co 20%"}, {"frequency_cm-1": 164, "symmetry": "B2u", "allowed_in": "neither Raman nor infrared", "gruneisen_parameter": 0.9, "slope_cm-1_per_GPa": 1.2, "kinetic_energy_and_motion": "Zr 100%"}, {"frequency_cm-1": 175, "symmetry": "A1u", "allowed_in": "neither Raman nor infrared", "gruneisen_parameter": 2.19, "slope_cm-1_per_GPa": 3.0, "kinetic_energy_and_motion": "Zr 100%"}, {"frequency_cm-1": 177, "symmetry": "Eg", "allowed_in": "Raman", "gruneisen_parameter": 2.0, "slope_cm-1_per_GPa": 2.8, "kinetic_energy_and_motion": "Co 78%, Zr 21%"}, {"frequency_cm-1": 177, "symmetry": "A1g", "allowed_in": "Raman", "gruneisen_parameter": 1.72, "slope_cm-1_per_GPa": 2.4, "kinetic_energy_and_motion": "Zr 100%"}, {"frequency_cm-1": 185, "symmetry": "A1g", "allowed_in": "Raman", "gruneisen_parameter": 1.8, "slope_cm-1_per_GPa": 2.6, "kinetic_energy_and_motion": "Zr 100%"}, {"frequency_cm-1": 185, "symmetry": "B1g", "allowed_in": "Raman", "gruneisen_parameter": 1.68, "slope_cm-1_per_GPa": 2.4, "kinetic_energy_and_motion": "Zr 100%"}, {"frequency_cm-1": 188, "symmetry": "Eu", "allowed_in": "infrared", "gruneisen_parameter": 1.84, "slope_cm-1_per_GPa": 2.7, "kinetic_energy_and_motion": "Zr 69%, Co 31%"}, {"frequency_cm-1": 189, "symmetry": "B2g", "allowed_in": "Raman", "gruneisen_parameter": 1.22, "slope_cm-1_per_GPa": 1.8, "kinetic_energy_and_motion": "Zr 100%"}, {"frequency_cm-1": 204, "symmetry": "A2g", "allowed_in": "neither Raman nor infrared", "gruneisen_parameter": 1.32, "slope_cm-1_per_GPa": 2.1, "kinetic_energy_and_motion": "Co 95%"}, {"frequency_cm-1": 222, "symmetry": "A2u", "allowed_in": "infrared", "gruneisen_parameter": 1.83, "slope_cm-1_per_GPa": 3.2, "kinetic_energy_and_motion": "P 93%; stretches Zr–P"}, {"frequency_cm-1": 270, "symmetry": "A2g", "allowed_in": "neither Raman nor infrared", "gruneisen_parameter": 1.45, "slope_cm-1_per_GPa": 3.0, "kinetic_energy_and_motion": "P 76%, Zr 24%; stretches Zr–P"}, {"frequency_cm-1": 282, "symmetry": "Eu", "allowed_in": "infrared", "gruneisen_parameter": 2.02, "slope_cm-1_per_GPa": 4.4, "kinetic_energy_and_motion": "P 87%; stretches Zr–P"}, {"frequency_cm-1": 301, "symmetry": "Eg", "allowed_in": "Raman", "gruneisen_parameter": 1.84, "slope_cm-1_per_GPa": 4.3, "kinetic_energy_and_motion": "P 92%; stretches Zr–P"}], "bulk_modulus_GPa": 128, "percent_change_of_axes_for_1_percent_of_volume": {"a": 0.27, "c": 0.45}}, "ground_state": {"method": "r²SCAN", "program": "dft", "energy_above_hull_meV_per_atom": 117, "magnetic_order": "ferrimagnetic", "kind_of_order_is_decided_in_this_method": false}, "notes_on_the_results": {"notes": ["If it's really a metal, free electrons largely hide the infrared lines.", "Its harmonic spectrum, by frozen waves, isn't settled, since shifts of the atoms by about 0.003 Å changed the energy or the moments by more than harmonic forces allow. So its stability isn't known, and the same may have spoilt the numbers here.", "The remaining notes are on the crystal's structure and ground state.", "The magnetic order is undecided, since the lowest states are too close to rank with confidence. DFT often gives a metal weak moments that the real one lacks, so this one's may not be real."]}, "run_times": {"this_property": ["r²SCAN relaxation in a fixed cell, 5 runs (12 atoms, 384 k-points, spin-polarised): from 23 s (1 step) to 40 s (3 steps) on 16 vCPUs (AMD EPYC), summing to 2.7 min.", "r²SCAN finite-difference Γ-point phonons with their ground state, 3 runs (12 atoms, 384 k-points, spin-polarised): 8.9 to 10 min each on 16 vCPUs (AMD EPYC), summing to 29 min.", "Together these used 8.5 vCPU-hours."]}}